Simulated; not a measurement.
{"kind": "a ferroelectric domain wall's energy and its barrier to moving", "material": "HfO₂", "phase": "the polar orthorhombic phase (Pca2₁), with its long axis a, its polar and spacer layers of oxygen stacked along b, and its polar axis c. Its non-polar parent is taken as the cubic fluorite", "condition": "on its own relaxed lattice", "wall": "180° wall on (010), with the tetragonal pattern reversed and the polar layers shifted by half a cell", "domains": "B is A under the operation (−a,−b,−c) about a cation's site of the cubic fluorite. The tetragonal pattern is the oxygen columns' alternating shift along a.", "route": "As the wall moves, each oxygen stays within its own tetrahedron of cations.", "method": "Plane-wave PAW DFT at 0 K, with no applied field and no zero-point energy, in our DFT code, whose builds are named with the runs below. The main method is r²SCAN+rVV10, on whose forces the structures were relaxed. The periodic cell has 132 sites and two walls, and is 55 Å long. Its first two vectors are the single domain's, and its third was free. The two domains were joined at a plane and relaxed. After a first, narrower search, the learned potential PET-MAD relaxed 180 shaken or shifted copies of one wall, in 2 rounds that each began from the lowest form so far. DFT relaxed 3 forms, that of the first search included, each with the second wall made an image of the first, and the wall's energy is half of the cell's excess. A form was barred if it changed the middle of a domain, moved the wall, left over 11.5 Å with no polar row, had a monoclinic layer or reversed the polarisation more than once. The step is a climbing elastic band of 19 images, on which one wall moves by 5.02 Å to its next like place, everywhere at once. PET-MAD relaxed 12 starting paths, and DFT 2 of them, with steps that the potential proposed. For those starts and steps, a rough term for long-range electric fields was added to the potential. r²SCAN and PBEsol each relaxed the main method's form again, on its own relaxed crystal's lattice, and its band too if that form lasted. The values in LDA and HSE06 are single points on the main method's structures, stretched to each one's own lattice, which tend to agree better than separate relaxations would. Our DFT code's energies are on a 4×4×1 k-mesh through Γ, where the relaxations had it shifted, at a cutoff of 540 eV (510 in HSE06). Its search for lower electronic states was on for each of those points, which were closed shells, without spin. A real wall moves far more easily, by small nuclei and with the help of heat.", "numerical_checks": "In a few early wurtzites and PbTiO₃, VASP's wall energies and barriers on the same structures lay within 3% of these. In 19 walls a search three times as wide changed no energy by over 0.1%, and lowered no barrier by over 3.4 mJ/m² (7%). In short cells of 17 wurtzites and PbTiO₃ the RPA's wall energies lay 3 to 14% over r²SCAN's, and its barriers within 9%. In AgI, CuI and CuBr its energies were 25 to 290% higher, and its barriers up to 41%. In nine fluorites its energies lay within 3%, but for the Pbca wall's, which were about 10 mJ/m² (35 to 71%) lower, and its barriers were up to 54% higher. In longer cells GaN's values moved by under 1%, and the energy and barrier of PbTiO₃'s 90° wall by 1.5 and 11%.", "series": ["Domain walls in HfO₂, on its own relaxed lattice, changing the wall", "The 180° wall on (010), with the tetragonal pattern reversed and the polar layers shifted by half a cell, moving so that each oxygen stays within its own tetrahedron of cations, in bulk HfO₂ that is strained across its polar axis, changing the biaxial strain", "The 180° wall on (010), with the tetragonal pattern reversed and the polar layers shifted by half a cell, moving so that each oxygen stays within its own tetrahedron of cations, in bulk HfO₂ that is strained across its polar axis, changing the strain along a", "The 180° wall on (010), with the tetragonal pattern reversed and the polar layers shifted by half a cell, moving so that each oxygen stays within its own tetrahedron of cations, in bulk HfO₂ that is strained across its polar axis, changing the strain along b", "The 180° wall on (010), with the tetragonal pattern reversed and the polar layers shifted by half a cell, moving so that each oxygen stays within its own tetrahedron of cations, in crystals of the fluorite family on their own lattices, changing the crystal"], "lab_check": "No measured wall energy, barrier or binding energy was found for HfO₂ or ZrO₂, so these values are unchecked. Of the first twelve 180° walls calculated in Hf₀.₅Zr₀.₅O₂, the main method's lowest is the one that is locally Pbca, which is the one that has been imaged (PMC8814215). That is a weak test, since earlier calculations agree. A preprint's line scans find more La at two of HfO₂'s walls than in the domains (arXiv:2603.15041), and our mark, set beforehand, was that La paired with a vacancy binds by over 0.05 eV at more than half of the walls. It does so at four of the six that were calculated, one of them by only 0.07 eV, and the other two give no binding, since the vacancy hops. That too is weak, as it tests only a sign, and our rule for telling a hop was settled after those runs.", "doubts": ["A step of this wall has several routes, often within about a tenth of each other, which the methods rank differently. All follow the main method's here, so another's own barrier can be lower, the LDA's perhaps by a third."], "barrier_to_one_step_mJ_per_m2": {"r²SCAN+rVV10": 395.3, "r²SCAN": 372.9, "PBEsol": 383.2, "LDA": 440.4, "HSE06": 365.6}, "frame": "The wall lies in the xy plane, with the domain A above it and B below, and a step moves it upwards, so that B grows. From the non-polar parent, A's cations are shifted against its anions towards +x, and B's towards −x, and at a 90° wall both towards +z as well. A row is a line of atoms along x.", "in_r²SCAN+rVV10": {"single_domain": {"lattice_Å": {"a": 5.231, "b": 5.018, "c": 5.043}, "change_of_polarisation_as_the_wall_passes_by_Berry_phases_µC_per_cm2": 108.0}, "expansion_across_the_wall_pm": 5, "offset_of_A's_cation_lattice_from_B's_along_x_and_y_pm": [-21, 0], "form": "The wall has split in two. The polarisation reverses across one spacer layer, as in the antipolar phase (Pbca), and the extra layer lies within one domain, between polar layers of the same sign.", "rows_across_the_wall": {"columns": "element, height above the wall (Å), shift along x (Å) from the middle of its four cations in the cubic parent", "rows": ["O -8.6 0.576", "O -8.6 0.577", "O -6.1 0.000", "O -6.1 -0.001", "O -3.6 0.599", "O -3.6 0.609", "O -1.0 0.015", "O -1.0 -0.018", "O 1.5 -0.586", "O 1.5 -0.549", "O 4.0 0.002", "O 4.0 -0.046", "O 6.5 -0.281", "O 6.5 -0.038", "O 9.0 -0.461", "O 9.0 -0.505"]}, "bonds_and_charges": {"about": "An ion's neighbours are the counter-ions within 1.27 times the mean of its three shortest bonds.", "in_a_domain": {"Hf": {"ions_by_number_of_neighbours": {"7": 4}, "shortest_mean_longest_bond_Å": [2.029, 2.143, 2.226], "least_and_most_Bader_charge": [2.73, 2.73]}, "O": {"least_and_most_Bader_charge": [-1.37, -1.36]}}, "within_2.9_Å_of_the_wall": {"Hf": {"ions_by_number_of_neighbours": {"7": 6}, "shortest_mean_longest_bond_Å": [2.018, 2.144, 2.283], "least_and_most_Bader_charge": [2.73, 2.74]}, "O": {"least_and_most_Bader_charge": [-1.37, -1.36]}}, "the_same_at_the_top_of_the_step": {"O": {"least_and_most_Bader_charge": [-1.39, -1.34]}, "Hf": {"ions_by_number_of_neighbours": {"6": 1, "7": 3}, "shortest_mean_longest_bond_Å": [2.01, 2.145, 2.601], "least_and_most_Bader_charge": [2.72, 2.74]}}}, "step": {"wall's_area_in_the_cell_Å2": 26.4, "images'_energies_meV": [0, 74, 160, 309, 297, 538, 651, 617, 628, 629, 627, 629, 639, 539, 414, 310, 178, 168, 154, 34, -2], "share_of_the_step's_dipole_by_formal_charges": [0.0, -0.02, -0.07, -0.01, 0.14, 0.22, 0.31, 0.38, 0.46, 0.51, 0.54, 0.61, 0.75, 0.82, 0.88, 0.94, 0.92, 0.95, 0.97, 1.02, 1.0], "furthest_move": "O, by 1.75 Å", "order": "The cell's 2 moving rows go partly out of step."}}, "in_r²SCAN": {"lattice_Å": {"a": 5.246, "b": 5.03, "c": 5.059}, "change_of_polarisation_as_the_wall_passes_by_Berry_phases_µC_per_cm2": 104.2}, "in_PBEsol": {"lattice_Å": {"a": 5.228, "b": 5.018, "c": 5.042}, "change_of_polarisation_as_the_wall_passes_by_Berry_phases_µC_per_cm2": 108.7}, "band_edges": {"about": "On the k-mesh, with the potentials lined up in the middles of the domains.", "r²SCAN+rVV10": {"gap_of_a_single_domain_eV": 4.981, "gap_of_the_cell_with_walls_eV": 4.426, "shifts_of_its_valence_and_conduction_edges_eV": [0.33, -0.23]}, "HSE06": {"gap_of_a_single_domain_eV": 6.114, "gap_of_the_cell_with_walls_eV": 5.53, "shifts_of_its_valence_and_conduction_edges_eV": [0.34, -0.24]}}, "structure_in_r²SCAN+rVV10": {"about": "The atoms within 5.5 Å of the plane where the domains were joined, in Å.", "cell": [[5.043, 0.0, 0.0], [0.0, 5.231, 0.0], [-0.004, 0.001, 55.284]], "atoms": ["Hf 0.047 -0.174 -5.214", "Hf 2.569 2.789 -5.214", "O 1.896 1.947 -3.487", "O 4.418 0.667 -3.487", "O 1.906 4.560 -4.255", "O 4.428 3.285 -4.255", "Hf 0.026 2.437 -2.527", "Hf 2.548 0.177 -2.527", "O 1.279 1.252 -1.150", "O 3.801 1.362 -1.150", "O 1.247 3.984 -1.593", "O 3.769 3.861 -1.593", "Hf -0.019 -0.172 -0.216", "Hf 2.503 2.786 -0.216", "O 0.625 0.688 1.493", "O 3.147 1.927 1.493", "O 0.662 3.307 0.769", "O 3.183 4.538 0.769", "Hf -0.081 2.473 2.463", "Hf 2.441 0.142 2.463", "O 1.214 1.480 3.788", "O 3.736 1.135 3.789", "O 1.166 4.068 3.517", "O 3.688 3.778 3.517", "Hf -0.016 -0.067 4.877", "Hf 2.506 2.682 4.878"]}, "run_times": ["r²SCAN+rVV10 relaxation of the unit cell in our DFT code, with starts or steps proposed by the learned potential PET-MAD, and its Berry phases (12 atoms): 73 s on 8 vCPUs (AMD EPYC).", "r²SCAN+rVV10 relaxations and elastic bands of a clean wall in our DFT code, with starts or steps proposed by the learned potential PET-MAD and a rough term for long-range fields (132 atoms): 29,142 s on 16 vCPUs (AMD EPYC).", "search for a wall's forms by the learned potential PET-MAD, with a rough term for long-range fields, 2 runs (132 atoms): 654 to 843 s each on 16 vCPUs (AMD EPYC, Intel Xeon).", "r²SCAN+rVV10 relaxation of a clean wall in our DFT code, with starts or steps proposed by the learned potential PET-MAD, 4 runs (132 atoms): 232 to 1,240 s each on 16 vCPUs (AMD EPYC, Intel Xeon).", "search for a wall's paths by the learned potential PET-MAD, with a rough term for long-range fields (132 atoms): 1,154 s on 16 vCPUs (Intel Xeon).", "r²SCAN+rVV10 elastic band of a clean wall in our DFT code, with starts or steps proposed by the learned potential PET-MAD and a rough term for long-range fields, 5 runs (132 atoms): 3,880 to 12,262 s each on 16 vCPUs (AMD EPYC, AMD EPYC 9755, Intel Xeon 6975P-C, Intel Xeon Platinum 8259CL).", "r²SCAN+rVV10 single points in our DFT code, with a search for lower electronic states (132 atoms): 1,768 s on 16 vCPUs (AMD EPYC 9755).", "LDA relaxation of the unit cell in our DFT code, with starts or steps proposed by the learned potential PET-MAD, and its Berry phases (12 atoms): 55 s on 8 vCPUs (AMD EPYC).", "LDA single points in our DFT code, with a search for lower electronic states (132 atoms): 377 s on 16 vCPUs (AMD EPYC 9755).", "HSE06 relaxation of the unit cell in our DFT code, with starts or steps proposed by the learned potential PET-MAD (12 atoms): 63 s on 8 vCPUs (AMD EPYC).", "HSE06 single points in our DFT code, with a search for lower electronic states (132 atoms): 175 s on one H100.", "r²SCAN relaxation of the unit cell in our DFT code, with starts or steps proposed by the learned potential PET-MAD, and its Berry phases (12 atoms): 61 s on 8 vCPUs (AMD EPYC).", "r²SCAN relaxations and elastic bands of a clean wall in our DFT code, with starts or steps proposed by the learned potential PET-MAD and a rough term for long-range fields (132 atoms): 17,248 s on 16 vCPUs (AMD EPYC).", "r²SCAN relaxation of a clean wall in our DFT code, with starts or steps proposed by the learned potential PET-MAD, 2 runs (132 atoms): 303 to 434 s each on 16 vCPUs (AMD EPYC 9755).", "r²SCAN elastic band of a clean wall in our DFT code, with starts or steps proposed by the learned potential PET-MAD and a rough term for long-range fields, 2 runs (132 atoms): 2,225 to 7,844 s each on 16 vCPUs (AMD EPYC, AMD EPYC 9755).", "r²SCAN single points in our DFT code, with a search for lower electronic states (132 atoms): 853 s on 16 vCPUs (AMD EPYC).", "PBEsol relaxation of the unit cell in our DFT code, with starts or steps proposed by the learned potential PET-MAD, and its Berry phases (12 atoms): 63 s on 8 vCPUs (AMD EPYC).", "PBEsol relaxations and elastic bands of a clean wall in our DFT code, with starts or steps proposed by the learned potential PET-MAD and a rough term for long-range fields (132 atoms): 29,458 s on 16 vCPUs (AMD EPYC).", "PBEsol relaxation of a clean wall in our DFT code, with starts or steps proposed by the learned potential PET-MAD, 2 runs (132 atoms): 330 to 907 s each on 16 vCPUs (AMD EPYC 9755).", "PBEsol elastic band of a clean wall in our DFT code, with starts or steps proposed by the learned potential PET-MAD and a rough term for long-range fields, 2 runs (132 atoms): 3,165 to 6,874 s each on 16 vCPUs (AMD EPYC 9755, Intel Xeon).", "PBEsol single points in our DFT code, with a search for lower electronic states (132 atoms): 348 s on 16 vCPUs (Intel Xeon)."]}